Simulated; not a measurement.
{"material": "amorphous SiO₂/largely crystalline HfO₂ with an oxide layer of 75% Sc and 25% Ti", "family": "dipole layers between amorphous silica and largely crystalline hafnia", "design": {"dopant": "Ti", "codopant": "Sc", "share": 75}, "added_cations_1e14_per_cm2": {"Sc": 5.44, "Ti": 1.81}, "method": "Learned potentials made this structure. NEP89 quenched the two films, and PET-MAD relaxed them, and then, with every mass set to 25 u, melted the middle of the stack at 5000 K, held it at 3200 K for 4.5 ps, cooled it to 1400 K in 9 ps and then to 100 K, and relaxed it. r²SCAN at 500 eV (PAW, Γ point, dipole correction) then relaxed it for up to 12 steps, towards 0.12 eV/Å. Atoms tagged 0 stayed where the potentials put them, and those tagged 2 moved as one body. The undoped stacks' and crystalline oxides' values were calculated beforehand in the DFT code, with the same PAW files. A threshold shift is the vacuum step of a blank, which is the same stack with a layer of HfO₂, less this stack's.", "check_against_measurements": "This method missed its check: for six elements, differences between mean shifts were 0.32 V off, where 0.25 was allowed and predicting no change gives 0.44. That supports a large change's direction, and not its size. The other quantities are unchecked. Measured with Sc alone, in other stacks: −0.05 V for a whole film of its oxide, with fixed charge taken out (Adachi et al., ECS Transactions 11(4), 157, 2007). Measured with Ti alone, in other stacks: about +0.25 V for 1 nm of its oxide (Maeng et al., Applied Physics Letters 96, 082905, 2010).", "limits": "There is no silicon channel, gate metal or fixed charge, and the layer was put at the interface by hand. The potentials have no explicit long-range electrostatics. PET-MAD's energies favour large dipoles more than r²SCAN's do, so it probably exaggerates differences between layers. The slab's free faces can set its gap. The melt's height is fixed by an assumed volume for each oxide, which the added thickness mostly repeats.", "note": "This is one small glass. Its step scatters from glass to glass by 0.6 to 1.2 V, depending on the layer, so only the mean of many is a prediction. A state's shares are as the DFT code divides it among the atoms, and another division would give other shares.", "zero_of_the_shifts": "The blank only adds HfO₂ to HfO₂, which should shift nothing, yet its vacuum step lies 0.26 ± 0.05 V from that of the stack with no layer, for an unknown cause. So the zero of these shifts is unsure by about that much, and those from the blank were mostly more negative than the measured ones. This layer's mean shift is negative from the blank and positive from the stack with no layer, so the calculation doesn't show which way it moves a threshold.", "threshold_shift_of_all_cells_V": {"mean": -0.134, "standard_error": 0.06, "cells": 128, "mean_from_the_stack_with_no_layer": 0.131}, "r2SCAN": {"vacuum_step_hafnia_less_silica_eV": -1.891, "slab_gap_eV": 3.556, "highest_filled_state_shares": {"Si": 0.03, "O": 0.95, "Hf": 0.0, "Ti": 0.0, "Sc": 0.02}, "lowest_empty_state_shares": {"Si": 0.0, "O": 0.2, "Hf": 0.05, "Ti": 0.73, "Sc": 0.02}, "threshold_shift_V": 0.275, "largest_force_left_eV_per_angstrom": 0.101, "dopants": {"Sc": {"effective_coordination_number": 4.55, "oxygen_bond_angstrom": 2.052, "share_of_its_oxygens_on_Si": 0.43, "share_of_its_oxygens_on_Hf": 0.57}, "Ti": {"effective_coordination_number": 3.95, "oxygen_bond_angstrom": 1.827, "share_of_its_oxygens_on_Si": 0.38, "share_of_its_oxygens_on_Hf": 0.5}}, "Si_O_Si_bridges": 40, "oxygens_on_one_Si": 16, "O_O_bonds": 0}, "structure_from_the_learned_potentials": {"cell_angstrom": [10.5, 10.5, 29.0], "elements": "Si O Si O O O O O O Si O O O O Si Si O Si O Si O O O O Si O Si Si O O Si O O Si Si Si O O O Si O Si O O O Si Si Si Si O O O O O O O O O O O Si Si O O Si O O Si O O O O Hf O O O O O O O O O O O Hf Hf Hf O Hf O O O O O Hf Hf O O Hf O Hf O O O Hf O O O O Hf Hf O O Hf O O O O Hf Hf O O Hf Hf O O Hf O O Hf O O O Hf Hf O O O Hf O Hf O Hf O Ti Sc O Sc Sc Ti O O O O Sc O O O O O Sc O O Sc O", "tags": "111010101100101011100001100001100000100110101101111001101110001000011100111121222112111212221112212122221211222122212111211211122111122112212222111111111111111111111", "positions_angstrom": [[4.786, 9.797, 11.768], [10.15, 1.214, 10.248], [1.022, 6.815, 13.087], [9.895, 1.526, 6.316], [8.699, 1.809, 12.243], [2.95, 8.216, 5.594], [9.525, 0.662, 17.875], [3.954, 6.67, 9.019], [7.142, 1.285, 14.063], [8.595, 0.793, 13.475], [7.539, 0.433, 5.548], [5.524, 9.154, 5.519], [1.436, 7.862, 11.944], [8.316, 4.594, 7.96], [6.204, 0.65, 15.233], [4.426, 3.384, 8.842], [4.871, 10.168, 15.054], [7.272, 4.23, 9.202], [2.004, 2.2, 10.687], [0.412, 2.685, 6.859], [1.203, 8.597, 7.506], [1.874, 0.763, 8.484], [1.94, 2.366, 6.443], [7.066, 5.203, 10.494], [6.813, 5.49, 12.11], [10.326, 4.081, 6.294], [7.068, 9.426, 5.99], [8.041, 10.284, 8.589], [0.317, 2.795, 8.488], [6.235, 9.927, 12.41], [3.432, 2.249, 11.488], [9.375, 7.399, 7.54], [2.1, 6.208, 7.089], [9.219, 7.242, 5.922], [4.06, 9.236, 6.249], [2.875, 1.327, 7.294], [4.025, 0.726, 11.6], [3.12, 4.274, 8.514], [8.546, 5.795, 5.597], [9.129, 2.371, 10.788], [3.897, 8.926, 12.841], [1.636, 7.568, 6.316], [5.535, 4.898, 12.928], [5.764, 4.244, 8.489], [7.849, 2.867, 9.933], [3.657, 9.24, 14.387], [8.265, 1.59, 6.425], [3.99, 8.29, 9.245], [1.393, 7.653, 10.362], [4.434, 3.037, 10.446], [7.762, 9.954, 10.108], [0.289, 7.352, 5.389], [3.415, 0.221, 6.25], [7.904, 4.536, 13.003], [2.512, 8.662, 9.802], [9.588, 9.929, 8.253], [4.951, 8.916, 10.386], [3.468, 7.986, 15.337], [5.311, 1.99, 15.572], [7.849, 1.303, 8.004], [10.303, 8.498, 8.303], [2.657, 5.803, 8.563], [1.587, 6.149, 9.752], [7.112, 9.356, 7.622], [8.732, 4.411, 6.416], [4.313, 8.902, 7.8], [8.168, 8.371, 5.388], [1.012, 1.718, 9.504], [0.816, 7.713, 14.418], [10.428, 8.116, 9.867], [4.19, 2.051, 7.94], [7.878, 3.098, 5.923], [2.408, 4.179, 14.468], [4.522, 3.204, 19.112], [9.062, 8.712, 18.543], [0.747, 7.045, 17.962], [0.758, 4.254, 23.611], [9.162, 5.693, 17.946], [4.26, 4.254, 23.611], [0.759, 9.503, 23.612], [9.511, 1.845, 21.602], [7.787, 0.684, 19.896], [9.76, 3.295, 17.451], [7.76, 9.502, 23.611], [1.8, 7.341, 16.285], [5.856, 6.986, 19.495], [4.309, 9.847, 18.558], [4.261, 9.503, 23.611], [2.424, 7.308, 19.488], [6.01, 9.82, 21.792], [6.008, 1.847, 21.602], [9.511, 9.82, 21.791], [7.674, 3.174, 19.031], [9.99, 3.718, 11.132], [4.154, 4.768, 17.696], [2.509, 8.352, 23.182], [4.256, 7.063, 23.549], [2.438, 3.764, 17.996], [9.511, 3.103, 23.184], [0.867, 0.711, 19.739], [4.26, 5.688, 22.081], [7.762, 4.254, 23.612], [7.762, 7.061, 23.552], [4.261, 1.813, 23.558], [9.656, 7.031, 19.488], [2.51, 4.572, 21.793], [0.539, 9.238, 16.376], [4.2, 5.83, 19.914], [9.511, 4.567, 21.789], [6.01, 3.103, 23.185], [9.511, 8.352, 23.183], [7.377, 4.109, 15.978], [0.76, 7.061, 23.556], [4.261, 0.441, 22.086], [2.504, 7.098, 21.598], [2.499, 8.966, 18.091], [0.761, 1.812, 23.557], [4.206, 8.377, 19.889], [2.516, 2.214, 19.359], [7.66, 10.102, 18.047], [2.512, 1.85, 21.603], [0.728, 8.46, 19.998], [9.578, 2.086, 19.312], [2.51, 3.105, 23.186], [4.202, 0.731, 20.015], [1.82, 2.481, 15.556], [0.483, 9.655, 18.389], [6.011, 4.57, 21.793], [6.011, 7.096, 21.6], [6.038, 2.037, 19.554], [7.732, 6.326, 20.006], [0.693, 3.196, 19.594], [3.265, 6.524, 17.679], [7.761, 0.438, 22.084], [0.76, 5.69, 22.082], [10.087, 6.228, 12.634], [6.163, 8.667, 18.344], [7.76, 1.811, 23.554], [0.762, 0.44, 22.085], [9.764, 1.047, 14.615], [7.762, 5.687, 22.082], [9.513, 7.096, 21.6], [6.01, 8.353, 23.181], [2.511, 9.824, 21.794], [9.678, 4.486, 12.729], [0.666, 4.779, 18.042], [0.825, 5.802, 19.977], [10.354, 2.627, 15.666], [5.959, 3.828, 14.556], [7.804, 4.539, 17.652], [6.129, 5.464, 18.007], [7.279, 10.345, 16.116], [3.231, 2.91, 12.977], [3.007, 0.977, 17.731], [0.351, 9.718, 14.539], [7.115, 7.052, 12.237], [5.869, 0.724, 18.083], [0.174, 3.805, 14.094], [4.176, 4.369, 15.631], [2.136, 5.688, 13.248], [7.703, 8.855, 11.745], [1.47, 5.356, 15.984], [2.396, 10.308, 14.576], [3.331, 1.28, 15.797], [8.99, 9.742, 13.165]]}, "structure_after_r2SCAN": {"cell_angstrom": [10.5, 10.5, 29.0], "elements": "Si O Si O O O O O O Si O O O O Si Si O Si O Si O O O O Si O Si Si O O Si O O Si Si Si O O O Si O Si O O O Si Si Si Si O O O O O O O O O O O Si Si O O Si O O Si O O O O Hf O O O O O O O O O O O Hf Hf Hf O Hf O O O O O Hf Hf O O Hf O Hf O O O Hf O O O O Hf Hf O O Hf O O O O Hf Hf O O Hf Hf O O Hf O O Hf O O O Hf Hf O O O Hf O Hf O Hf O Ti Sc O Sc Sc Ti O O O O Sc O O O O O Sc O O Sc O", "tags": "111010101100101011100001100001100000100110101101111001101110001000011100111121222112111212221112212122221211222122212111211211122111122112212222111111111111111111111", "positions_angstrom": [[4.788, 9.783, 11.726], [10.132, 1.196, 10.221], [0.991, 6.824, 12.991], [9.895, 1.526, 6.316], [8.692, 1.857, 12.198], [2.95, 8.216, 5.594], [9.452, 0.617, 17.736], [3.954, 6.67, 9.019], [7.085, 1.323, 13.969], [8.54, 0.817, 13.398], [7.539, 0.433, 5.548], [5.524, 9.154, 5.519], [1.448, 7.926, 11.923], [8.316, 4.594, 7.96], [6.137, 0.636, 15.113], [4.426, 3.384, 8.842], [4.794, 10.161, 14.962], [7.267, 4.237, 9.182], [1.984, 2.176, 10.695], [0.412, 2.685, 6.859], [1.203, 8.597, 7.506], [1.874, 0.763, 8.484], [1.94, 2.366, 6.443], [7.089, 5.235, 10.458], [6.798, 5.492, 12.066], [10.326, 4.081, 6.294], [7.068, 9.426, 5.99], [8.041, 10.284, 8.589], [0.317, 2.795, 8.488], [6.217, 9.919, 12.412], [3.43, 2.22, 11.456], [9.375, 7.399, 7.54], [2.1, 6.208, 7.089], [9.219, 7.242, 5.922], [4.06, 9.236, 6.249], [2.875, 1.327, 7.294], [4.024, 0.703, 11.547], [3.12, 4.274, 8.514], [8.546, 5.795, 5.597], [9.104, 2.365, 10.72], [3.885, 8.889, 12.759], [1.636, 7.568, 6.316], [5.511, 4.873, 12.844], [5.764, 4.244, 8.489], [7.793, 2.861, 9.917], [3.597, 9.217, 14.291], [8.265, 1.59, 6.425], [4.009, 8.283, 9.234], [1.412, 7.687, 10.342], [4.426, 3.028, 10.437], [7.751, 9.997, 10.112], [0.289, 7.352, 5.389], [3.415, 0.221, 6.25], [7.902, 4.552, 12.94], [2.541, 8.685, 9.789], [9.588, 9.929, 8.253], [4.997, 8.9, 10.357], [3.394, 7.971, 15.246], [5.253, 1.973, 15.471], [7.849, 1.303, 8.004], [10.303, 8.498, 8.303], [2.657, 5.803, 8.563], [1.596, 6.172, 9.755], [7.112, 9.356, 7.622], [8.732, 4.411, 6.416], [4.313, 8.902, 7.8], [8.168, 8.371, 5.388], [1.002, 1.71, 9.496], [0.702, 7.681, 14.332], [10.44, 8.135, 9.863], [4.19, 2.051, 7.94], [7.878, 3.098, 5.923], [2.38, 4.185, 14.368], [4.468, 3.153, 18.972], [8.991, 8.668, 18.399], [0.644, 7.043, 17.817], [0.693, 4.204, 23.447], [9.109, 5.643, 17.806], [4.195, 4.204, 23.447], [0.694, 9.453, 23.448], [9.446, 1.794, 21.438], [7.704, 0.626, 19.736], [9.722, 3.256, 17.334], [7.694, 9.452, 23.447], [1.706, 7.323, 16.164], [5.802, 6.941, 19.33], [4.25, 9.79, 18.384], [4.196, 9.452, 23.447], [2.358, 7.282, 19.342], [5.945, 9.77, 21.628], [5.943, 1.797, 21.438], [9.446, 9.769, 21.627], [7.604, 3.121, 18.882], [9.982, 3.714, 10.996], [4.084, 4.73, 17.592], [2.444, 8.302, 23.018], [4.191, 7.012, 23.385], [2.38, 3.713, 17.861], [9.446, 3.053, 23.02], [0.811, 0.669, 19.586], [4.195, 5.637, 21.917], [7.697, 4.203, 23.448], [7.697, 7.011, 23.388], [4.196, 1.763, 23.394], [9.586, 6.995, 19.331], [2.444, 4.522, 21.629], [0.481, 9.241, 16.24], [4.149, 5.784, 19.752], [9.446, 4.517, 21.625], [5.945, 3.052, 23.021], [9.446, 8.302, 23.019], [7.377, 4.042, 15.844], [0.695, 7.011, 23.392], [4.196, 0.39, 21.922], [2.439, 7.048, 21.434], [2.425, 8.927, 17.942], [0.696, 1.762, 23.393], [4.147, 8.334, 19.724], [2.458, 2.159, 19.201], [7.602, 10.053, 17.883], [2.447, 1.8, 21.44], [0.659, 8.421, 19.857], [9.523, 2.055, 19.154], [2.445, 3.054, 23.022], [4.15, 0.667, 19.848], [1.746, 2.484, 15.427], [0.41, 9.617, 18.248], [5.946, 4.52, 21.63], [5.946, 7.045, 21.436], [5.973, 1.969, 19.387], [7.665, 6.264, 19.846], [0.637, 3.147, 19.469], [3.154, 6.462, 17.552], [7.696, 0.387, 21.92], [0.694, 5.639, 21.918], [10.091, 6.244, 12.434], [6.112, 8.621, 18.198], [7.695, 1.761, 23.39], [0.696, 0.39, 21.921], [9.709, 1.06, 14.537], [7.697, 5.636, 21.918], [9.448, 7.045, 21.436], [5.945, 8.302, 23.018], [2.446, 9.774, 21.63], [9.663, 4.506, 12.576], [0.616, 4.741, 17.906], [0.769, 5.763, 19.812], [10.284, 2.688, 15.506], [5.922, 3.792, 14.458], [7.743, 4.5, 17.527], [6.067, 5.423, 17.85], [7.224, 10.297, 15.952], [3.248, 2.87, 12.951], [2.945, 0.941, 17.571], [0.292, 9.72, 14.41], [7.087, 7.049, 12.242], [5.803, 0.675, 17.904], [0.175, 3.833, 13.922], [4.139, 4.353, 15.528], [2.128, 5.719, 13.169], [7.665, 8.842, 11.704], [1.385, 5.316, 15.875], [2.331, 10.28, 14.44], [3.259, 1.282, 15.637], [8.934, 9.769, 13.08]]}, "run_times": ["melt and quench of 2 cells with the learned potential PET-MAD, 64 runs (165 atoms): 2,443 to 5,454 s each on 4 vCPUs (AMD EPYC, Intel Xeon).", "r²SCAN relaxation, 128 runs (165 atoms): 82 to 1,142 s each on 16 vCPUs (AMD EPYC, Intel Xeon).", "HSE06 single point, 4 runs (165 atoms): 401 to 666 s each on 16 vCPUs (AMD EPYC)."]}